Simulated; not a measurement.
{"formula": "SrY2H8", "space_group": "Immm", "property": "spin–orbit splittings at the band edges", "method": {"name": "r²SCAN with spin–orbit coupling", "program": "dft", "known_error": "In our tests on 11 semiconductors with no atom heavier than tellurium, r²SCAN's split-off energies were typically 5% under the measured ones (in Carrier and Wei, arXiv:cond-mat/0403409), while its gaps are usually too narrow, and its spin splittings have had only one test against measurement (Sakano et al., arXiv:1205.3005)."}, "notes": ["The bands, and so the gap, were made self-consistent with spin–orbit coupling, with no atom moved.", "The crystal has an inversion, which with time reversal keeps every level twofold, so no band's spins are split.", "Coordinates of k are in the reciprocal axes of the conventional cell.", "The remaining notes are on the crystal's structure and ground state.", "The gap in r²SCAN is typically 20 to 30% too narrow, by our tests."], "values": {"r²SCAN_gap_without_the_coupling_eV": 1.36, "r²SCAN_gap_with_the_coupling_eV": 1.36, "valence_top_at": "near k = (0, 0.28, 1)", "conduction_bottom_at": "near k = (0.42, 0, 1)", "valence_spin_splitting_meV": 0, "valence_spin_splitting_coefficient_α_eV_Å": 0, "conduction_spin_splitting_meV": 0, "conduction_spin_splitting_coefficient_α_eV_Å": 0}, "structure": {"cell": {"a": 3.69, "b": 5.481, "c": 11.204}, "sites": [["Sr", "2a", 0, 0, 0], ["Y", "4i", 0, 0, 0.3204], ["H", "4h", 0, 0.1999, 0.5], ["H", "4j", 0.5, 0, 0.1735], ["H", "8l", 0, 0.2813, 0.1633]], "relaxed_in": "r²SCAN", "starting_structure": "a guess, made by putting other elements into a known structure and scaling its cell"}, "ground_state": {"method": "r²SCAN", "program": "dft", "energy_above_hull_meV_per_atom": 35, "magnetic_order": "none"}, "notes_on_the_results": {"notes": ["Without the coupling, neither edge is a threefold level that lies clear of the other bands, so no split-off energy is given."]}, "run_times": {"this_property": ["r²SCAN+SOC single point with band energies (11 atoms, 72 k-points, with a search for the band edges over many further k-points): 6 s on 16 vCPUs (Intel Xeon)."]}}